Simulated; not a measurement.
{"series": "The ions of ZrCl₂₋ₙIₙ, in the gas", "what_changes": "the number of Cl ligands that I replaces, n", "about": "These values are gathered from the members' own records, and the series may have further members that aren't given here. A pair of members is compared in the methods that have both. The methods disagree on it if two put it in opposite orders, each by more than any stated margin, and it's otherwise too close to tell if one is within that margin. Signs are counted likewise. A percentage is null where the mean size is within the margin. Agreement between methods doesn't show that they're right.", "quantities": [{"quantity": "the vertical ionisation energy, in eV", "methods_and_checks": ["Single points in PySCF, in a triple-zeta basis with diffuse functions (quadruple zeta for CCSD(T)), on ωB97X-D3(BJ) structures, with a shared spin–orbit shift and, unless the value is vertical, zero-point energy. A member may never have been made. The check that follows covers only the members that are marked as within it. On 24 measured vertical ionisation energies of transition metals' compounds (d⁰ and d¹⁰ halides and oxides, metallocenes and two carbonyls), ωB97M-V is off by a mean of 0.22 eV (2.3%), which passes the limit of 5% that was set beforehand, as do its trends."], "members": [{"member": "ZrCl2", "note": "It's within the check. The lowest state of ZrCl2⁺ at the neutral's structure differs from the neutral's by more than one electron's orbital, so a spectrum's first strong band may be another's.", "ωB97M-V": 7.42, "PBE0-D3(BJ)": 7.54, "r²SCAN-D4": 7.58, "B2GP-PLYP-D3(BJ)": 7.51, "CCSD(T)": 7.57}, {"member": "ZrClI", "note": "It's within the check. The lowest state of ZrClI⁺ at the neutral's structure differs from the neutral's by more than one electron's orbital, so a spectrum's first strong band may be another's.", "ωB97M-V": 7.34, "PBE0-D3(BJ)": 7.4, "r²SCAN-D4": 7.43, "B2GP-PLYP-D3(BJ)": 7.36, "CCSD(T)": 7.43}, {"member": "ZrI2", "note": "It's within the check.", "ωB97M-V": 7.3, "PBE0-D3(BJ)": 7.31, "r²SCAN-D4": 7.34, "B2GP-PLYP-D3(BJ)": 7.27, "CCSD(T)": 7.34}], "agreement": {"margin": 0.05, "all methods": {"on_each_member's_sign": {"agree": 3, "disagree": 0}, "on_each_pair's_order": {"agree": 2, "disagree": 0, "too_close_to_tell": 1}}, "PBE0-D3(BJ) against ωB97M-V": {"on_each_member's_sign": {"agree": 3, "disagree": 0}, "on_each_pair's_order": {"agree": 2, "disagree": 0, "too_close_to_tell": 1}, "mean_difference": 0.0633, "mean_absolute_difference_as_percent_of_the_mean_size": 0.9, "mean_absolute_difference_in_changes_between_members_as_percent_of_their_mean_size": 91.7}, "r²SCAN-D4 against ωB97M-V": {"on_each_member's_sign": {"agree": 3, "disagree": 0}, "on_each_pair's_order": {"agree": 2, "disagree": 0, "too_close_to_tell": 1}, "mean_difference": 0.0967, "mean_absolute_difference_as_percent_of_the_mean_size": 1.3, "mean_absolute_difference_in_changes_between_members_as_percent_of_their_mean_size": 100.0}, "B2GP-PLYP-D3(BJ) against ωB97M-V": {"on_each_member's_sign": {"agree": 3, "disagree": 0}, "on_each_pair's_order": {"agree": 2, "disagree": 0, "too_close_to_tell": 1}, "mean_difference": 0.0267, "mean_absolute_difference_as_percent_of_the_mean_size": 0.6, "mean_absolute_difference_in_changes_between_members_as_percent_of_their_mean_size": 100.0}, "CCSD(T) against ωB97M-V": {"on_each_member's_sign": {"agree": 3, "disagree": 0}, "on_each_pair's_order": {"agree": 2, "disagree": 0, "too_close_to_tell": 1}, "mean_difference": 0.0933, "mean_absolute_difference_as_percent_of_the_mean_size": 1.3, "mean_absolute_difference_in_changes_between_members_as_percent_of_their_mean_size": 91.7}}}, {"quantity": "the adiabatic ionisation energy, in eV", "methods_and_checks": ["Single points in PySCF, in a triple-zeta basis with diffuse functions (quadruple zeta for CCSD(T)), on ωB97X-D3(BJ) structures, with a shared spin–orbit shift and, unless the value is vertical, zero-point energy. A member may never have been made. Each ion has the lowest form that any start reached. Other isomers weren't searched for, and may lie lower. The check that follows covers only the members that are marked as within it. On 23 measured adiabatic ionisation energies of transition metals' compounds (small oxides, carbonyls, Cp compounds and three monofluorides), ωB97M-V is off by a mean of 0.22 eV (2.9%), which passes the limit of 5% that was set beforehand, as do its trends."], "members": [{"member": "ZrCl2", "ωB97M-V": 7.2, "PBE0-D3(BJ)": 7.22, "r²SCAN-D4": 7.2, "B2GP-PLYP-D3(BJ)": 7.23, "CCSD(T)": 7.26}, {"member": "ZrClI", "ωB97M-V": 7.12, "PBE0-D3(BJ)": 7.08, "r²SCAN-D4": 7.06, "B2GP-PLYP-D3(BJ)": 7.07, "CCSD(T)": 7.12}, {"member": "ZrI2", "ωB97M-V": 7.07, "PBE0-D3(BJ)": 6.98, "r²SCAN-D4": 6.96, "B2GP-PLYP-D3(BJ)": 6.93, "CCSD(T)": 7.01}], "agreement": {"margin": 0.05, "all methods": {"on_each_member's_sign": {"agree": 3, "disagree": 0}, "on_each_pair's_order": {"agree": 2, "disagree": 0, "too_close_to_tell": 1}}, "PBE0-D3(BJ) against ωB97M-V": {"on_each_member's_sign": {"agree": 3, "disagree": 0}, "on_each_pair's_order": {"agree": 2, "disagree": 0, "too_close_to_tell": 1}, "mean_difference": -0.0367, "mean_absolute_difference_as_percent_of_the_mean_size": 0.7, "mean_absolute_difference_in_changes_between_members_as_percent_of_their_mean_size": 84.6}, "r²SCAN-D4 against ωB97M-V": {"on_each_member's_sign": {"agree": 3, "disagree": 0}, "on_each_pair's_order": {"agree": 2, "disagree": 0, "too_close_to_tell": 1}, "mean_difference": -0.0567, "mean_absolute_difference_as_percent_of_the_mean_size": 0.8, "mean_absolute_difference_in_changes_between_members_as_percent_of_their_mean_size": 84.6}, "B2GP-PLYP-D3(BJ) against ωB97M-V": {"on_each_member's_sign": {"agree": 3, "disagree": 0}, "on_each_pair's_order": {"agree": 2, "disagree": 0, "too_close_to_tell": 1}, "mean_difference": -0.0533, "mean_absolute_difference_as_percent_of_the_mean_size": 1.0, "mean_absolute_difference_in_changes_between_members_as_percent_of_their_mean_size": 130.8}, "CCSD(T) against ωB97M-V": {"on_each_member's_sign": {"agree": 3, "disagree": 0}, "on_each_pair's_order": {"agree": 2, "disagree": 0, "too_close_to_tell": 1}, "mean_difference": 0.0, "mean_absolute_difference_as_percent_of_the_mean_size": 0.6, "mean_absolute_difference_in_changes_between_members_as_percent_of_their_mean_size": 92.3}}}, {"quantity": "the adiabatic electron affinity, in eV", "methods_and_checks": ["Single points in PySCF, in a triple-zeta basis with diffuse functions (quadruple zeta for CCSD(T)), on ωB97X-D3(BJ) structures, with a shared spin–orbit shift and, unless the value is vertical, zero-point energy. A member may never have been made. Each ion has the lowest form that any start reached. Other isomers weren't searched for, and may lie lower. The check that follows covers only the members that are marked as within it. On 36 measured adiabatic electron affinities of transition metals' compounds (mostly oxides and carbonyls, with only two halides), ωB97M-V is off by a mean of 0.20 eV (9.8%), which passes the limit of 12% that was set beforehand, as do its trends."], "members": [{"member": "ZrCl2", "ωB97M-V": 1.56, "PBE0-D3(BJ)": 1.27, "r²SCAN-D4": 1.33, "B2GP-PLYP-D3(BJ)": 1.47, "CCSD(T)": 1.58}, {"member": "ZrClI", "note": "The methods disagree on the spin of ZrClI⁻: the quartet is lower in PBE0-D3(BJ) and r²SCAN-D4, by up to 0.09 eV. The relaxed ZrClI⁻ is taken as the doublet in every method.", "ωB97M-V": 1.66, "PBE0-D3(BJ)": 1.35, "r²SCAN-D4": 1.42, "B2GP-PLYP-D3(BJ)": 1.53, "CCSD(T)": 1.66}, {"member": "ZrI2", "note": "The methods disagree on the spin of ZrI2⁻: the quartet is lower in PBE0-D3(BJ) and r²SCAN-D4, by up to 0.13 eV. The relaxed ZrI2⁻ is taken as the doublet in every method.", "ωB97M-V": 1.75, "PBE0-D3(BJ)": 1.49, "r²SCAN-D4": 1.51, "B2GP-PLYP-D3(BJ)": 1.59, "CCSD(T)": 1.72}], "agreement": {"margin": 0.05, "all methods": {"on_each_member's_sign": {"agree": 3, "disagree": 0}, "on_each_pair's_order": {"agree": 3, "disagree": 0}}, "PBE0-D3(BJ) against ωB97M-V": {"on_each_member's_sign": {"agree": 3, "disagree": 0}, "on_each_pair's_order": {"agree": 3, "disagree": 0}, "mean_difference": -0.287, "mean_absolute_difference_as_percent_of_the_mean_size": 17.3, "mean_absolute_difference_in_changes_between_members_as_percent_of_their_mean_size": 26.3}, "r²SCAN-D4 against ωB97M-V": {"on_each_member's_sign": {"agree": 3, "disagree": 0}, "on_each_pair's_order": {"agree": 3, "disagree": 0}, "mean_difference": -0.237, "mean_absolute_difference_as_percent_of_the_mean_size": 14.3, "mean_absolute_difference_in_changes_between_members_as_percent_of_their_mean_size": 5.3}, "B2GP-PLYP-D3(BJ) against ωB97M-V": {"on_each_member's_sign": {"agree": 3, "disagree": 0}, "on_each_pair's_order": {"agree": 3, "disagree": 0}, "mean_difference": -0.127, "mean_absolute_difference_as_percent_of_the_mean_size": 7.6, "mean_absolute_difference_in_changes_between_members_as_percent_of_their_mean_size": 36.8}, "CCSD(T) against ωB97M-V": {"on_each_member's_sign": {"agree": 3, "disagree": 0}, "on_each_pair's_order": {"agree": 3, "disagree": 0}, "mean_difference": -0.00333, "mean_absolute_difference_as_percent_of_the_mean_size": 1.0, "mean_absolute_difference_in_changes_between_members_as_percent_of_their_mean_size": 26.3}}}, {"quantity": "the peak of the total cross section for ionisation by electrons, in Å²", "methods_and_checks": ["The binary-encounter-Bethe (BEB) model, on PySCF's Hartree–Fock orbitals with its threshold moved to DFT's ionisation energy, or on G₀W₀'s levels from ωB97X-D3(BJ). Both have core potentials beyond Ne. On 1 measured peak cross section of a transition metal's compound, BEB on Hartree–Fock's levels is off by 0.30 Å² (2.0%), but that is too few to judge."], "members": [{"member": "ZrCl2", "BEB on Hartree–Fock's levels": 11.1, "BEB on G₀W₀'s levels": 12.5}, {"member": "ZrClI", "BEB on Hartree–Fock's levels": 13.3, "BEB on G₀W₀'s levels": 14.7}, {"member": "ZrI2", "BEB on Hartree–Fock's levels": 15.6, "BEB on G₀W₀'s levels": 17.1}], "agreement": {"BEB on G₀W₀'s levels against BEB on Hartree–Fock's levels": {"on_each_member's_sign": {"agree": 3, "disagree": 0}, "on_each_pair's_order": {"agree": 3, "disagree": 0}, "mean_difference": 1.43, "mean_absolute_difference_as_percent_of_the_mean_size": 10.8, "mean_absolute_difference_in_changes_between_members_as_percent_of_their_mean_size": 2.2}}}, {"quantity": "the mean static electronic polarisability, in Å³", "methods_and_checks": ["ωB97M-V without its VV10 term, in PySCF, with all electrons in x2c-TZVPPall and diffuse functions. The polarisability is the electronic part alone, from the dipole in small static fields. The check that follows covers only the members that are marked as within it. On 16 measured polarisabilities (of hydrides, halides, three metallocenes and OsO4), ωB97M-V is off by a mean of 0.31 Å³ (3.6%), which passes the limit of 6% that was set beforehand, as do its trends."], "members": [{"member": "ZrCl2", "ωB97M-V": 13.9}, {"member": "ZrClI", "ωB97M-V": 16.5}, {"member": "ZrI2", "ωB97M-V": 19.2}]}]}